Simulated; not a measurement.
{"series": "Loss of H from MH2Et as a radical, in the gas", "what_changes": "the central atom, M", "about": "These values are gathered from the members' own records, and the series may have further members that aren't given here. A pair of members is compared in the methods that have both. The methods disagree on it if two put it in opposite orders, each by more than any stated margin, and it's otherwise too close to tell if one is within that margin. Signs are counted likewise. A percentage is null where the mean size is within the margin. Agreement between methods doesn't show that they're right.", "quantities": [{"quantity": "the reaction's enthalpy at 298 K, in kJ/mol", "methods_and_checks": ["Single points, in Gaussian bases, on PBE0-D3(BJ) structures, with shared vibrational and spin–orbit terms. CCSD(T) is in a triple-zeta basis, with MP2's correction to quadruple zeta. A member may never have been made. The check that follows covers only the members that are marked as within it. On 36 measured main-group bond enthalpies (nearly all to H, halogens or alkyls, and none of them to Ga or In), ωB97M-V is off by a mean of 10 kJ/mol (3.1%), and passes the marks that were set beforehand."], "members": [{"member": "BH2Et", "ωB97M-V": 438.8, "PBE0-D3(BJ)": 417.2, "r²SCAN-D4": 414.6, "ωB97M(2)": 435.9, "CCSD(T)": 434.2}, {"member": "AlH2Et", "ωB97M-V": 360.0, "PBE0-D3(BJ)": 332.6, "r²SCAN-D4": 337.0, "ωB97M(2)": 356.0, "CCSD(T)": 354.6}, {"member": "GaH2Et", "ωB97M-V": 335.7, "PBE0-D3(BJ)": 321.8, "r²SCAN-D4": 325.6, "ωB97M(2)": 337.7, "CCSD(T)": 339.6}, {"member": "InH2Et", "ωB97M-V": 300.7, "PBE0-D3(BJ)": 284.2, "r²SCAN-D4": 285.0, "ωB97M(2)": 298.3, "CCSD(T)": 297.7}], "agreement": {"margin": 4.0, "all methods": {"on_each_member's_sign": {"agree": 4, "disagree": 0}, "on_each_pair's_order": {"agree": 6, "disagree": 0}}, "PBE0-D3(BJ) against ωB97M-V": {"on_each_member's_sign": {"agree": 4, "disagree": 0}, "on_each_pair's_order": {"agree": 6, "disagree": 0}, "mean_difference": -19.8, "mean_absolute_difference_as_percent_of_the_mean_size": 5.5, "mean_absolute_difference_in_changes_between_members_as_percent_of_their_mean_size": 10.4}, "r²SCAN-D4 against ωB97M-V": {"on_each_member's_sign": {"agree": 4, "disagree": 0}, "on_each_pair's_order": {"agree": 6, "disagree": 0}, "mean_difference": -18.2, "mean_absolute_difference_as_percent_of_the_mean_size": 5.1, "mean_absolute_difference_in_changes_between_members_as_percent_of_their_mean_size": 11.3}, "ωB97M(2) against ωB97M-V": {"on_each_member's_sign": {"agree": 4, "disagree": 0}, "on_each_pair's_order": {"agree": 6, "disagree": 0}, "mean_difference": -1.83, "mean_absolute_difference_as_percent_of_the_mean_size": 0.8, "mean_absolute_difference_in_changes_between_members_as_percent_of_their_mean_size": 4.2}, "CCSD(T) against ωB97M-V": {"on_each_member's_sign": {"agree": 4, "disagree": 0}, "on_each_pair's_order": {"agree": 6, "disagree": 0}, "mean_difference": -2.27, "mean_absolute_difference_as_percent_of_the_mean_size": 1.2, "mean_absolute_difference_in_changes_between_members_as_percent_of_their_mean_size": 6.7}}}, {"quantity": "the length of the bond that breaks, in Å", "methods_and_checks": ["Relaxed in PBE0-D3(BJ), in the DFT code. On 33 measured gas-phase bond lengths, PBE0-D3(BJ) is off by a mean of 0.009 Å (0.5%), and passes the marks that were set beforehand."], "members": [{"member": "BH2Et", "PBE0-D3(BJ)": 1.199}, {"member": "AlH2Et", "PBE0-D3(BJ)": 1.591}, {"member": "GaH2Et", "PBE0-D3(BJ)": 1.562}, {"member": "InH2Et", "PBE0-D3(BJ)": 1.735}]}]}